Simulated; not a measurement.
{"formula": "NbW2Ir3", "space_group": "P4/mmm", "property": "optical response and colour of a metal", "method": {"name": "r²SCAN", "program": "dft", "known_error": "In our tests on 21 metals, its reflectance near 633 nm missed the measured one by 4 percentage points in the median, but by 19 to 28 in copper, TiN and AuAl₂, and in an earlier test by 38 in VN."}, "notes": ["The spectrum is that of independent particles, without local fields or spin–orbit coupling. The free electrons' damping isn't calculated, but taken as 0.1 eV. The transitions between bands are smeared by 0.1 eV, and their lifetimes, which would smooth peaks and dips, are left out.", "A reflectance is a flat surface's at normal incidence, and the colour is that of its mirror reflection in daylight. They and ε are means over polarisations. The film is free-standing and has that mean ε, and the sunlight is AM1.5G. The sphere is far smaller than the wavelength, and a value for a range is a mean over photon energy. The dip is the lowest clear local minimum from 390 to 750 nm, and its place is only rough.", "The lowest plasmon is taken as the first energy at which ε₁ rises through zero with an ε₂ under 2, or under 5 if that zero is sharp."], "structure": {"cell": {"a": 2.789, "c": 11.722}, "sites": [["Nb", "1a", 0, 0, 0], ["W", "2g", 0, 0, 0.3339], ["Ir", "1d", 0.5, 0.5, 0.5], ["Ir", "2h", 0.5, 0.5, 0.1744]], "relaxed_in": "r²SCAN", "starting_structure": "a calculated one from the Alexandria database"}, "values": {"unscreened_plasma_energy_of_free_electrons_eV": 7.19, "least_unscreened_plasma_energy_over_polarisations_eV": 5.73, "polarisation_of_plasmon_and_onset": "across c", "lowest_plasmon_eV": null, "interband_onset_eV": null, "reflectance_percent": {"450 nm": 58, "550 nm": 58, "633 nm": 56, "650 nm": 55}, "permittivity_at_633_nm": {"ε1": 9.4, "ε2": 29}, "dip_in_reflectance": {"wavelength_nm": 410, "reflectance_percent": 56}, "interband_ε2": {"0.5 eV": 45, "0.75 eV": 16, "1 eV": 15, "1.25 eV": 18, "1.5 eV": 21, "2 eV": 29, "3 eV": 24, "5 eV": 15}, "colour_CIELAB": {"L*": 81, "a*": -2, "b*": 0, "C*": 2}, "sunlight_absorbed_by_an_opaque_piece_percent": 38, "daylight_through_a_10_nm_film_percent": 13, "width_of_hyperbolic_range_eV": 0.0, "absorption_of_a_small_sphere_in_water_um2_per_um3": {"400 to 700 nm": 8.7, "700 to 1350 nm": 5.3}, "mean_interband_ε2_from_800_to_2500_nm": 19}, "ground_state": {"method": "r²SCAN", "program": "dft", "energy_above_hull_meV_per_atom": 62, "magnetic_order": "none"}, "notes_on_the_results": {"notes": ["The free electrons' plasma energy is 7.19 eV (7.8 across c and 5.7 along c). The plasmon is given for light polarised across c, where the crystal conducts best. That polarisation's ε₁ first rises through zero at 1.38 eV, but with an ε₂ of 23 that is too damped to count as a plasmon. That polarisation has no plasmon up to 24 eV.", "Up to 8 eV, the mean ε₂ of the transitions between bands has a local peak of 31 at 2.4 eV. For light polarised across c, the ε₂ of the transitions between bands is already over 1 at 0.3 eV, the lowest energy that is looked at, so no onset is given.", "At 633 nm, depending on the polarisation, it reflects 58% across c and 50% along c, a contrast of 8 points.", "Between 0.5 and 5 eV, a small sphere of it in water absorbs with its most prominent peak at 1.29 eV, where its cross-section for each volume is 6.9 μm² per μm³ and ε is −0.07 + 15i for the polarisation that absorbs most. By 5 eV that cross-section has risen further, to 38. The sphere's plasmon needs ε₁ near −3.5 and a small ε₂.", "From 2.51 eV to 3.34 eV, ε₁ is negative for one polarisation and positive for another, and that is the widest of several such stretches. But to count as hyperbolic it has to be larger in size than ε₂ in both, and no such range is 0.05 eV wide. Within that stretch it comes nearest at 2.72 eV, where ε is −2.5 + 28i across c and 3.0 + 24i along c."]}, "run_times": {"this_property": ["r²SCAN single point with independent-particle optics (6 atoms, 676 k-points, 338-point k-mesh for the optics, 107 bands, k·p interpolation between the k-points): 1.8 min on 4 vCPUs (AMD EPYC)."]}}